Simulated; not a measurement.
{"formula": "SnBSe3", "space_group": "P1", "property": "infrared spectrum", "method": {"name": "r²SCAN+rVV10, from the harmonic vibrations at Γ and the Born charges, with the response to a field in r²SCAN", "program": "dft", "known_error": "In our tests of r²SCAN on 200 measured infrared and Raman lines of 41 crystals, half of the frequencies were within 1.6% and nine in ten within 7%, soft ones worst, but no intensity was compared with a measurement."}, "notes": ["By symmetry, the optical modes are 27A, seen in both Raman and infrared spectra.", "Only a few kinds of bond are examined in naming a mode's motion, so it may also stretch others.", "The lines are at their harmonic, transverse frequencies. Stability away from Γ wasn't calculated. Intensities are areas, averaged over directions and for a mole of the formula as it's written. A relative one has the largest as 100. Only the main shares of the kinetic energy are given.", "The values leave out spin–orbit coupling."], "caution": "Some of these results are doubtful; see the notes after them.", "structure": {"cell": {"a": 6.45, "b": 6.725, "c": 6.816, "alpha": 97.11, "beta": 115.79, "gamma": 105.38}, "sites": [["Sn", "1a", 0, 0, 0], ["Sn", "1a", 0.4693, 0.5742, 0.3275], ["B", "1a", 0.3356, 0.3229, 0.8059], ["B", "1a", 0.8563, 0.3913, 0.7719], ["Se", "1a", 0.0042, 0.6631, 0.6865], ["Se", "1a", 0.4182, 0.654, 0.8976], ["Se", "1a", 0.4679, 0.2164, 0.0933], ["Se", "1a", 0.4722, 0.2446, 0.5972], ["Se", "1a", 0.9563, 0.1648, 0.6336], ["Se", "1a", 0.9803, 0.4548, 0.1128]], "relaxed_in": "r²SCAN+rVV10", "starting_structure": "a calculated one from the Alexandria database"}, "values": {"infrared_active_lines": 27, "strongest_line_cm-1": 544, "its_intensity_km_per_mol": 148, "total_intensity_km_per_mol": 1114, "highest_polar_longitudinal_frequency_cm-1": 649, "lines": [{"frequency_cm-1": 48, "symmetry": "A", "relative_intensity": 42, "raman_active": true, "kinetic_energy": "Sn 73%, Se 26%"}, {"frequency_cm-1": 59, "symmetry": "A", "relative_intensity": 10, "raman_active": true, "kinetic_energy": "Sn 79%, Se 21%"}, {"frequency_cm-1": 72, "symmetry": "A", "relative_intensity": 23, "raman_active": true, "kinetic_energy": "Se 56%, Sn 42%"}, {"frequency_cm-1": 77, "symmetry": "A", "relative_intensity": 39, "raman_active": true, "kinetic_energy": "Sn 66%, Se 32%"}, {"frequency_cm-1": 89, "symmetry": "A", "relative_intensity": 1, "raman_active": true, "kinetic_energy": "Se 82%, Sn 16%"}, {"frequency_cm-1": 104, "symmetry": "A", "relative_intensity": 6, "raman_active": true, "kinetic_energy": "Se 81%, Sn 17%"}, {"frequency_cm-1": 112, "symmetry": "A", "relative_intensity": 49, "raman_active": true, "kinetic_energy": "Se 57%, Sn 42%"}, {"frequency_cm-1": 117, "symmetry": "A", "relative_intensity": 14, "raman_active": true, "kinetic_energy": "Se 76%, Sn 20%"}, {"frequency_cm-1": 119, "symmetry": "A", "relative_intensity": 4, "raman_active": true, "kinetic_energy": "Se 68%, Sn 31%"}, {"frequency_cm-1": 137, "symmetry": "A", "relative_intensity": 5, "raman_active": true, "kinetic_energy": "Se 89%"}, {"frequency_cm-1": 144, "symmetry": "A", "relative_intensity": 7, "raman_active": true, "kinetic_energy": "Se 91%"}, {"frequency_cm-1": 160, "symmetry": "A", "relative_intensity": 2, "raman_active": true, "kinetic_energy": "Se 92%"}, {"frequency_cm-1": 163, "symmetry": "A", "relative_intensity": 6, "raman_active": true, "kinetic_energy": "Se 91%"}, {"frequency_cm-1": 170, "symmetry": "A", "relative_intensity": 20, "raman_active": true, "kinetic_energy": "Se 87%"}, {"frequency_cm-1": 183, "symmetry": "A", "relative_intensity": 18, "raman_active": true, "kinetic_energy": "Se 81%, Sn 19%"}, {"frequency_cm-1": 188, "symmetry": "A", "relative_intensity": 10, "raman_active": true, "kinetic_energy": "Se 78%, Sn 22%"}, {"frequency_cm-1": 205, "symmetry": "A", "relative_intensity": 83, "raman_active": true, "kinetic_energy": "Se 89%"}, {"frequency_cm-1": 208, "symmetry": "A", "relative_intensity": 21, "raman_active": true, "kinetic_energy": "Se 87%"}, {"frequency_cm-1": 217, "symmetry": "A", "relative_intensity": 3, "raman_active": true, "kinetic_energy": "Se 90%"}, {"frequency_cm-1": 228, "symmetry": "A", "relative_intensity": 10, "raman_active": true, "kinetic_energy": "Se 98%"}, {"frequency_cm-1": 241, "symmetry": "A", "relative_intensity": 2, "raman_active": true, "kinetic_energy": "Se 99%"}, {"frequency_cm-1": 534, "symmetry": "A", "relative_intensity": 52, "raman_active": true, "kinetic_energy": "B 94%", "motion": "stretches B–Se"}, {"frequency_cm-1": 544, "symmetry": "A", "relative_intensity": 100, "raman_active": true, "kinetic_energy": "B 94%", "motion": "stretches B–Se"}, {"frequency_cm-1": 558, "symmetry": "A", "relative_intensity": 82, "raman_active": true, "kinetic_energy": "B 93%", "motion": "stretches B–Se"}, {"frequency_cm-1": 585, "symmetry": "A", "relative_intensity": 17, "raman_active": true, "kinetic_energy": "B 94%", "motion": "stretches B–Se"}, {"frequency_cm-1": 618, "symmetry": "A", "relative_intensity": 62, "raman_active": true, "kinetic_energy": "B 97%", "motion": "stretches B–Se"}, {"frequency_cm-1": 645, "symmetry": "A", "relative_intensity": 60, "raman_active": true, "kinetic_energy": "B 94%", "motion": "stretches B–Se"}]}, "ground_state": {"method": "r²SCAN+rVV10", "program": "dft", "energy_above_hull_meV_per_atom": 121, "magnetic_order": "none"}, "notes_on_the_results": {"notes": ["The second strongest line, at 205 cm⁻¹, is 83% as strong as the strongest, so a small error could make them change places.", "The Born charges, as means over directions and each element's atoms, are 2.62 for Sn, 1.11 for B and −1.24 for Se. A line's dipole needn't follow from the mean Born charges, since their principal values run from 0.98 to 4.42 for Sn, from 0.11 to 2.19 for B and from −3.59 to 3.55 for Se.", "The remaining notes are on the crystal's structure and ground state.", "At its size, the gap in r²SCAN+rVV10 is typically 20 to 40% too narrow, by our tests, and can be under half the real one."]}, "run_times": {"this_property": ["r²SCAN+rVV10 finite-difference Γ-point phonons with their ground state (10 atoms, 100 k-points): 9.6 min on 16 vCPUs (Intel Xeon).", "r²SCAN DFPT permittivity and Born charges with their ground state (10 atoms, 100 k-points, further k-points of its own for the field's response): 2.0 min on 16 vCPUs (Intel Xeon).", "Together these used 3.1 vCPU-hours."]}}